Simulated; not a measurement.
{"formula": "LiLa2AgO2S2", "space_group": "P-4m2", "property": "Bader charges", "method": {"name": "r²SCAN, with Bader's analysis of the density", "program": "our DFT code", "known_error": "In our tests on over 100 crystals, our DFT code's and VASP's mean charges of an element differed by 0.01 e in the median, and by about 0.3 e at most, in perchlorates, where our DFT code's match a calculation with all the electrons."}, "notes": ["A Bader charge is not an oxidation state: in a salt it's usually smaller, and in an alloy it also counts how the atoms share the space.", "Our own script averages the atoms' charges, and gives any maximum of the density on a bond between two like atoms of a non-metal or metalloid to those atoms.", "The remaining notes are on the crystal's structure and ground state.", "r²SCAN puts Cu's and Ag's filled d levels too high, so such a compound's gap is typically 0.6 to 1.1 eV too narrow, and can close."], "values": {"mean_charges_e": {"Li": 0.88, "Ag": 0.18, "La": 2.07, "O": -1.34, "S": -1.26}, "mean_basin_volumes_Å3": {"Li": 3.5, "Ag": 21.0, "La": 19.6, "O": 13.1, "S": 28.1}}, "structure": {"cell": {"a": 4.048, "c": 8.917}, "sites": [["Li", "1a", 0, 0, 0], ["Ag", "1b", 0.5, 0.5, 0], ["La", "2g", 0, 0.5, 0.3612], ["O", "1c", 0.5, 0.5, 0.5], ["O", "1d", 0, 0, 0.5], ["S", "2g", 0, 0.5, 0.8228]], "relaxed_in": "r²SCAN", "starting_structure": "a calculated one from the Open Quantum Materials Database"}, "ground_state": {"method": "r²SCAN", "program": "our DFT code", "energy_above_hull_meV_per_atom": 1, "magnetic_order": "none"}, "run_times": {"this_property": ["Our DFT code, r²SCAN single point with Bader charges (8 atoms, 294 k-points): 7 s on 4 vCPUs (AMD EPYC)."]}}